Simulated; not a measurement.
{"formula": "Be2GeSiN4", "space_group": "I-4", "property": "orbital make-up of the electronic states", "method": {"name": "r²SCAN, with Löwdin's projections of the states", "program": "our DFT code", "known_error": "In our tests on 61 crystals, our DFT code and VASP agreed within 0.05 eV on a centre and 1 point on a share nine times in ten, but another choice of orbitals often changes a share by 10 to 60% of itself, and typically moves a centre by 0.1 eV, or by 0.3 for an early metal's d and 0.7 for a metal's p."}, "notes": ["Our DFT code projects the states on free atoms' orbitals, made orthogonal by Löwdin's method, and our own script averages over energy, so counts and shares are approximate.", "A shell's centre is the mean energy of the middle 80% of its filled states, over all its element's atoms, and its marks are the means around their 10% and 90% points. Its count includes its share of the bonds, so a formally empty shell has one too.", "What a shell has below the lowest energy that is counted, as in the 2s bands of N, O and F, is left out, so its count can be short.", "Energies are from the valence-band top, and states are counted down to −12 eV, or −17 for Ge 4s. A shell may have gaps between its marks, so its centre is a mean and needn't be a level. Weight in a distant band can pull a mark far out, and the centre too.", "The shares of the highest filled and the lowest empty state are means over any states that are degenerate with them. Those within 0.3 eV can differ, since a flatter band nearby can outweigh that state.", "The remaining notes are on the crystal's structure and ground state.", "The gap in r²SCAN is typically 20 to 30% too narrow, by our tests."], "caution": "Some of these results are doubtful; see the notes after them.", "structure": {"cell": {"a": 4.115, "c": 8.267}, "sites": [["Be", "2a", 0, 0, 0], ["Be", "2c", 0, 0.5, 0.25], ["Ge", "2b", 0, 0, 0.5], ["Si", "2d", 0, 0.5, 0.75], ["N", "8g", 0.2377, 0.2441, 0.8704]], "relaxed_in": "r²SCAN", "starting_structure": "a calculated one from the Open Quantum Materials Database"}, "values": {"filled_shells": {"Ge 4s": {"electrons_per_atom": 0.9, "centre_eV": -9.05, "lower_mark_eV": -16.3, "upper_mark_eV": -4.0}, "Ge 4p": {"electrons_per_atom": 1.2, "centre_eV": -3.92, "lower_mark_eV": -6.4, "upper_mark_eV": -1.5}, "Si 3p": {"electrons_per_atom": 1.1, "centre_eV": -4.14, "lower_mark_eV": -6.8, "upper_mark_eV": -1.9}, "N 2p": {"electrons_per_atom": 4.3, "centre_eV": -2.94, "lower_mark_eV": -6.4, "upper_mark_eV": -0.8}}, "shares_within_0.3_eV_of_the_valence_band_top_percent": {"N 2p": 92, "Ge 4p": 1, "the rest": 7}, "shares_within_0.3_eV_of_the_conduction_band_bottom_percent": {"Ge 4p": 20, "Si 3p": 18, "N 2p": 4, "the rest": 58}, "shares_of_the_highest_filled_state_percent": {"N 2p": 94, "Ge 4p": 1, "the rest": 6}, "shares_of_the_lowest_empty_state_percent": {"Ge 4p": 21, "Si 3p": 18, "N 2p": 3, "the rest": 58}}, "ground_state": {"method": "r²SCAN", "program": "our DFT code", "energy_above_hull_meV_per_atom": 7, "magnetic_order": "none"}, "notes_on_the_results": {"notes": ["The rest of the states lies in shells that aren't named, such as most elements' outer s, or in no orbital, as between the atoms. At the conduction-band bottom it is so large that the named shells are a poor description."]}, "run_times": {"this_property": ["Our DFT code, r²SCAN single point with density of states (8 atoms, 7×7×7 k-mesh, 15×15×15 k-mesh for the density of states): 13 s on 16 vCPUs (AMD EPYC)."]}}